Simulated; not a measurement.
{"formula": "Ni9RuGa2", "space_group": "P4/mmm", "property": "plasma frequency and Fermi velocity", "method": {"name": "r²SCAN", "program": "The DFT code and BoltzTraP2 26.3.1", "known_error": "In our tests on 28 metals, its plasma frequencies missed the measured ones by 13% in the median and were mostly too high, most of all in the magnets Fe and FeSn, at 1.7 and 2.6 times the measured."}, "notes": ["BoltzTraP2 interpolated the bands from 945 irreducible k-points. The sums over the Fermi surface are at 300 K, without spin–orbit coupling. The plasma frequency is Drude's, unscreened. All electrons are taken to have one mean free path λ, which isn't calculated. Correlations that make electrons heavier are left out.", "These are the figures of the magnetic order that is given, and can change much with that order.", "The remaining notes are on the crystal's structure and ground state.", "r²SCAN can give a metal moments that are too large, or that the real one lacks, and can choose the wrong order."], "caution": "The crystal's structure or ground state is in some doubt; see the notes after the results.", "values": {"plasma_frequency_eV": 4.37, "rms_fermi_velocity_1e5_m_per_s": 3.45, "resistivity_times_mean_free_path_1e-16_ohm_m2": 11.0, "lowest_plasma_frequency_eV": 4.24, "highest_plasma_frequency_eV": 4.43, "resistivity_times_mean_free_path_along_best_axis_1e-16_ohm_m2": 10.4, "resistivity_times_mean_free_path_along_worst_axis_1e-16_ohm_m2": 12.4, "spin_polarisation_of_current_percent": 57}, "structure": {"cell": {"a": 3.567, "c": 10.606}, "sites": [["Ni", "1a", 0, 0, 0], ["Ni", "2e", 0, 0.5, 0.5], ["Ni", "2g", 0, 0, 0.3342], ["Ni", "4i", 0, 0.5, 0.1683], ["Ru", "1c", 0.5, 0.5, 0], ["Ga", "2h", 0.5, 0.5, 0.3363]], "relaxed_in": "r²SCAN", "starting_structure": "a calculated one, made by putting other elements into a structure from the Materials Project or the Crystallography Open Database and relaxing it with the learned potential PET-OMat"}, "ground_state": {"method": "r²SCAN", "program": "dft", "energy_above_hull_meV_per_atom": 31, "magnetic_order": "ferromagnetic"}, "notes_on_the_results": {"notes": ["The plasma frequency is 4.43 eV in the ab plane and 4.24 along c, with a root mean square of 4.37.", "The resistivity times λ is 10.4 × 10⁻¹⁶ Ω m² in the ab plane and 12.4 along c, with a harmonic mean of 11.0.", "The mean plasma frequency is 3.87 eV for the majority spin and 2.03 eV for the minority spin, which add in squares. In these sums the two spins have 0.21 and 0.48 states per eV and atom, with root-mean-square velocities of 5.59 and 1.91 × 10⁵ m/s. With one relaxation time, the current's spin polarisation is 57%, in favour of the majority spin.", "The remaining notes are on the crystal's structure and ground state.", "The ground state leaves out spin–orbit coupling, which is strong on Ru, and can change or remove the moments, and with them the order and any gap."]}, "run_times": {"this_property": ["r²SCAN single point with band energies, 9 runs (12 atoms, 784 k-points, spin-polarised): from 18 s (bands at 60 k-points) to 46 s (bands at 320 k-points) on 16 vCPUs (AMD EPYC), summing to 4.3 min.", "BoltzTraP2, band interpolation and Boltzmann transport, 4 runs (12 atoms): from 13 s (18 bands, 60 irreducible k-points) to 20 s (21 bands, 945 irreducible k-points) on 4 vCPUs (AMD EPYC), summing to 64 s.", "Together these used 73 vCPU-minutes."]}}